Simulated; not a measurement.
{"formula": "Ni2NbSn", "space_group": "Fm-3m", "property": "relaxed structure and ground state", "method": {"name": "MS2", "program": "VASP 6.6.1", "in_general": "The crystal is relaxed with density functional theory in VASP, a plane-wave PAW code, using MS2, a meta-GGA functional, with spin. DFT starts from a learned potential's guess (PET-MAD or PET-OMat) where that lies near the starting structure, and from the starting structure too where the guess goes far. A few collinear magnetic orders are tried wherever a moment survives, and the relaxation keeps the starting symmetry unless such an order lowers it. All this is at 0 K, for perfectly ordered crystals, without zero-point energy, spin–orbit coupling, a Hubbard U or long-range dispersion forces. VASP gives the energies, forces and stresses, and our own optimiser moves the atoms and the cell, with the stress corrected for the finite cutoff. In our tests, runs on one structure settled in states up to 0.17 eV per atom apart, and volumes were up to 8% too small."}, "structure": {"cell": {"a": 6.126}, "sites": [["Ni", "8c", 0.25, 0.25, 0.25], ["Nb", "4a", 0, 0, 0], ["Sn", "4b", 0.5, 0.5, 0.5]], "relaxed_in": "MS2", "starting_structure": "a measured one from the Crystallography Open Database", "before_relaxation": {"space_group": "Fm-3m", "cell": {"a": 6.179}, "sites": [["Ni", "8c", 0.25, 0.25, 0.25], ["Nb", "4a", 0, 0, 0], ["Sn", "4b", 0.5, 0.5, 0.5]]}}, "values": {"volume_Å3_per_atom": 14.37, "density_g_per_cm3": 9.5, "formation_energy_eV_per_atom": -0.244, "band_gap_eV": 0.0, "magnetic_order": "none"}, "measured": ["Measured at an unlisted temperature: a = 6.179 Å (Wernick et al., Materials Letters 2, 90, 1983; COD 1539316). The relaxed volume is 2.5% smaller."], "notes_on_the_results": {"notes": ["Relaxed Ni₂NbSn: space group Fm-3m, 4 atoms in the primitive cell, 14.37 Å³ per atom, 9.50 g/cm³", "Neighbours: Ni has 4 Nb at 2.65 Å, 4 Sn at 2.65 Å and 6 Ni at 3.06 Å. Nb has 8 Ni at 2.65 Å and 6 Sn at 3.06 Å. Sn has 8 Ni at 2.65 Å and 6 Nb at 3.06 Å.", "Formation energy: −0.244 eV per atom, from ferromagnetic fcc Ni (space group Fm-3m), bcc Nb (space group Im-3m) and white Sn (space group I4_1/amd; MS2 puts this form 43 meV per atom lower than grey Sn).", "Magnetism: no moments. No lower state came from starting with parallel or opposed spins.", "Band gap (MS2): none, so it is a metal. The density of states at the Fermi level, averaged over about 0.1 eV, is 0.49 per eV per atom."]}, "run_times": {"this_calculation": ["VASP, MS2 single point, 8 runs (light settings): from 60 s (4 atoms, 432 k-points) to 19 min (8 atoms, 256 k-points, spin-polarised) on 4 vCPUs, summing to 51 min.", "The learned potential PET-OMat, finite-difference Hessian to precondition DFT's relaxation, 2 runs (4 atoms): 11 to 31 s each on 4 vCPUs (AMD EPYC).", "VASP, MS2 relaxation (4 atoms, 7×7×7 k-mesh, 3 steps): 4.8 min on 4 vCPUs (Intel Xeon).", "VASP, MS2 relaxation (4 atoms, 12×12×12 k-mesh, 3 steps): 4.9 min on 16 vCPUs (AMD EPYC).", "VASP, MS2 single point with band energies (4 atoms, 9×9×9 k-mesh, bands at 72 k-points): 5.2 min on 4 vCPUs (AMD EPYC).", "Together these used 5.4 vCPU-hours."]}}